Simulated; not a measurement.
{"formula": "LaMgPdZn2", "space_group": "Imm2", "property": "orbital make-up of the electronic states", "method": {"name": "r²SCAN, with Löwdin's projections of the states", "program": "our DFT code", "known_error": "In our tests on 61 crystals, our DFT code and VASP agreed within 0.05 eV on a centre and 1 point on a share nine times in ten, but another choice of orbitals often changes a share by 10 to 60% of itself, and typically moves a centre by 0.1 eV, or by 0.3 for an early metal's d and 0.7 for a metal's p."}, "notes": ["Our DFT code projects the states on free atoms' orbitals, made orthogonal by Löwdin's method, and our own script averages over energy, so counts and shares are approximate.", "A shell's centre is the mean energy of the middle 80% of its filled states, over all its element's atoms, and its marks are the means around their 10% and 90% points. Its count includes its share of the bonds, so a formally empty shell has one too.", "In our tests against measurement (in arXiv:1505.05245 and arXiv:2007.11150), r²SCAN put the d states of Zn and Cd 1.6 to 3.2 eV too high.", "Energies are from the Fermi level, and states are counted down to −12 eV, or −17 for La 5d and Zn 3d. A shell may have gaps between its marks, so its centre is a mean and needn't be a level. Weight in a distant band can pull a mark far out, and the centre too.", "Densities of states are of both spins, and are converged to about 5%, except beside narrow peaks and in dips. Those at the Fermi level are averaged over about 0.1 eV, so beside a steep edge they take in its tail.", "The d shell of La is wide enough to take in part of the neighbours' states, so its weight in the filled states and at the Fermi level can be too high.", "The f shell of La is empty in the free atom, so its count is mixed in from other states, and its weight in the filled states and at the Fermi level depends much on the projection."], "caution": "Some of these results are doubtful; see the notes after them.", "values": {"filled_shells": {"La 5d": {"electrons_per_atom": 2.5, "centre_eV": -2.11, "lower_mark_eV": -5.1, "upper_mark_eV": -0.2}, "La 4f": {"electrons_per_atom": 0.2, "centre_eV": -1.67, "lower_mark_eV": -4.2, "upper_mark_eV": -0.1}, "Pd 4d": {"electrons_per_atom": 9.4, "centre_eV": -3.35, "lower_mark_eV": -4.1, "upper_mark_eV": -2.5}, "Zn 3d": {"electrons_per_atom": 10.0, "centre_eV": -7.39, "lower_mark_eV": -7.6, "upper_mark_eV": -7.1}}, "states_at_the_fermi_level_per_eV_per_atom": 0.6, "mean_states_per_eV_per_atom_in_ranges_from_the_fermi_level": {"−1.5 to 0 eV": 0.44, "−0.3 to 0 eV": 0.57, "0 to 0.3 eV": 0.58, "0 to 1.5 eV": 0.56}, "shares_at_the_fermi_level_percent": {"La 5d": 38, "Pd 4d": 5, "La 4f": 4, "Zn 3d": 1, "the rest": 52}, "states_at_the_fermi_level_per_eV_per_atom_of_its_element": {"La 5d": 1.14, "La 4f": 0.13, "Pd 4d": 0.15, "Zn 3d": 0.008}}, "structure": {"cell": {"a": 4.046, "b": 4.152, "c": 12.258}, "sites": [["La", "2a", 0, 0, 0], ["Mg", "2b", 0, 0.5, 0.2423], ["Pd", "2a", 0, 0, 0.5977], ["Zn", "2a", 0, 0, 0.3848], ["Zn", "2b", 0, 0.5, 0.7425]], "relaxed_in": "r²SCAN", "starting_structure": "a calculated one from the Alexandria database"}, "ground_state": {"method": "r²SCAN", "program": "our DFT code", "energy_above_hull_meV_per_atom": 39, "magnetic_order": "none"}, "notes_on_the_results": {"notes": ["Within 1.5 eV of the Fermi level the density of states, per eV and atom and averaged over about 0.1 eV, is highest (0.69) at +1.00 eV. Within 1.5 eV of the Fermi level it is lowest (0.23) at −1.45 eV.", "The rest of the states lies in shells that aren't named, such as most elements' outer s, or in no orbital, as between the atoms. At the Fermi level it is so large that the named shells are a poor description. Most metals' empty p shells aren't projected on, so their neighbours' counts and shares take in part of that weight."]}, "run_times": {"this_property": ["Our DFT code, r²SCAN single point with density of states (5 atoms, 9×9×9 k-mesh, 17×17×17 k-mesh for the density of states): 28 s on 16 vCPUs (AMD EPYC)."]}}